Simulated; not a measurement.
{"formula": "CuScTe2", "space_group": "R3m", "property": "Seebeck coefficient against doping and temperature", "of": {"carriers": "electrons"}, "method": {"name": "Boltzmann equation at a constant relaxation time, on r²SCAN's bands with spin–orbit coupling and without rVV10", "program": "The DFT code and BoltzTraP2 26.3.1", "known_error": "In our tests on six undoped semimetals at 300 K, it had the wrong sign in four, and missed the measured coefficients by 9 to 177 μV/K. In later tests with the DFT code on ScAs and WSi₂, whose bands overlap by over 1 eV, it had the right signs, and missed their small coefficients by up to 7 μV/K. In our tests on 18 doped crystals with gaps under 1 eV in r²SCAN, it missed 76 measured coefficients by 24 μV/K in the median, and nine in ten by under 100."}, "notes": ["BoltzTraP2 interpolated the bands from 454 k-points that symmetry leaves distinct, and misses further points near the edges by about 1 meV.", "Each mass is that of one parabolic band with as many electrons and the same conductivity or Seebeck coefficient. Those are of the electrons alone, and count the undoped crystal's own among them.", "The values without an axis are for grains of all orientations side by side.", "While one sign of carrier conducts, the coefficient depends on how the relaxation time changes with energy, and not on its length. The second set of values has scattering in proportion to the density of states, which in doped crystals missed measurements by more, nearly always falling short, and sometimes had the wrong sign. Among undoped semimetals it had the measured sign in CoSi, NbP, NbAs, TaAs and ScAs, but on r²SCAN's bands not in Fe₂VAl.", "Doping only moves the Fermi level in the static crystal's bands, which is crude at 10²¹ per cm³. Phonon drag and polarons are left out, and whether the crystal can be so doped or so heated isn't calculated.", "The remaining notes are on the crystal's structure and ground state.", "r²SCAN+rVV10 puts Cu's and Ag's filled d levels too high, so such a compound's gap is typically 0.6 to 1.1 eV too narrow, and can close.", "With spin–orbit coupling a gap in r²SCAN+rVV10 is usually too narrow, so it needn't be nearer the real one than the gap without."], "caution": "Some of these results are doubtful; see the notes after them.", "values": {"net_doping_per_cm3": [1e+18, 1e+19, 1e+20, 1e+21], "seebeck_coefficient_microvolt_per_K": {"300 K": [-22, -56, -157, -60], "600 K": [-10, -23, -124, -111], "900 K": [-7, -14, -76, -139]}, "seebeck_coefficient_with_scattering_by_density_of_states_microvolt_per_K": {"300 K": [56, 61, 56, -28], "600 K": [65, 66, 66, -36], "900 K": [65, 65, 67, -10]}, "seebeck_coefficient_by_axis_microvolt_per_K": {"a": {"300 K": [-36, -69, -159, -63], "600 K": [-38, -51, -144, -115], "900 K": [-39, -46, -108, -146]}, "c": {"300 K": [30, -9, -147, -48], "600 K": [65, 55, -48, -86], "900 K": [75, 72, 26, -98]}}, "conductivity_over_relaxation_time_1e18_per_ohm_m_s": {"300 K": [2.5, 2.6, 5.2, 39], "600 K": [6.3, 6.3, 7.4, 37], "900 K": [11, 11, 11, 36]}, "conductivity_over_relaxation_time_by_axis_1e18_per_ohm_m_s": {"a": {"300 K": [3.0, 3.1, 6.3, 49], "600 K": [6.9, 6.9, 8.8, 47], "900 K": [12, 12, 13, 46]}, "c": {"300 K": [1.7, 1.6, 2.9, 20], "600 K": [5.1, 4.9, 4.7, 17], "900 K": [9.2, 9.0, 8.1, 16]}}, "undoped_seebeck_coefficient_microvolt_per_K": {"300 K": -18, "600 K": -9, "900 K": -7}, "undoped_seebeck_coefficient_with_scattering_by_density_of_states_microvolt_per_K": {"300 K": 56, "600 K": 65, "900 K": 65}, "undoped_seebeck_coefficient_by_axis_microvolt_per_K": {"a": {"300 K": -33, "600 K": -36, "900 K": -38}, "c": {"300 K": 34, "600 K": 66, "900 K": 76}}, "undoped_conductivity_over_relaxation_time_1e18_per_ohm_m_s": {"300 K": 2.5, "600 K": 6.3, "900 K": 11}, "undoped_conductivity_over_relaxation_time_by_axis_1e18_per_ohm_m_s": {"a": {"300 K": 3.0, "600 K": 6.9, "900 K": 12}, "c": {"300 K": 1.7, "600 K": 5.1, "900 K": 9.2}}, "undoped_carriers_of_each_sign_per_cm3": {"300 K": 1.7e+19, "600 K": 5e+19, "900 K": 9.9e+19}, "fermi_level_above_the_conduction_band_bottom_eV": {"300 K": [-0.04, -0.03, 0.02, 0.16], "600 K": [-0.08, -0.07, -0.03, 0.14], "900 K": [-0.11, -0.11, -0.07, 0.11]}, "conductivity_mass_in_electron_masses": {"300 K": [0.63, 0.63, 0.63, 0.72], "600 K": [0.68, 0.68, 0.69, 0.76], "900 K": [0.74, 0.74, 0.75, 0.81]}, "seebeck_mass_in_electron_masses": {"300 K": [2.1, 2.1, 2.1, 2.1], "600 K": [2.1, 2.1, 2.1, 2.1], "900 K": [2.1, 2.1, 2.1, 2.0]}, "highest_power_factor_over_relaxation_time_1e10_W_per_m_K2_s": {"300 K": 18, "600 K": 46, "900 K": 70}, "doping_at_that_power_factor_per_cm3": {"300 K": 3e+20, "600 K": 8e+20, "900 K": 1e+21}, "seebeck_coefficient_at_that_power_factor_microvolt_per_K": {"300 K": -115, "600 K": -121, "900 K": -139}, "overlap_of_these_bands_eV": 0.04}, "structure": {"cell": {"a": 4.172, "c": 20.705}, "sites": [["Cu", "3a", 0, 0, 0], ["Sc", "3a", 0, 0, 0.135], ["Te", "3a", 0, 0, 0.3793], ["Te", "3a", 0, 0, 0.8772]], "relaxed_in": "r²SCAN+rVV10", "starting_structure": "a guess, made by putting other elements into another crystal's structure, and relaxing or resizing it with learned potentials"}, "ground_state": {"method": "r²SCAN+rVV10", "program": "dft", "energy_above_hull_meV_per_atom": 8, "magnetic_order": "none"}, "notes_on_the_results": {"notes": ["The undoped crystal's own electrons and holes change the coefficient by 10 μV/K or more up to 10²⁰ per cm³ at 300 K, up to 10²⁰ at 600 K and up to 10²¹ at 900 K, and the second set's often at heavier doping and lower temperature too. Those values hang on the overlap, and on giving electrons and holes the same relaxation time. r²SCAN can close a real gap. HSE06 gives these bands a gap of 0.40 eV.", "The bands have an overlap of 0.04 eV, against a gap of 0.18 eV without spin–orbit coupling. A narrow gap or an overlap can change much with the method, and these results with it.", "Within 0.3 eV of their bottom, the conduction bands have minima at the zone-boundary point k = (0, 0.5, 1) (3 valleys). Here k is in the reciprocal axes of the conventional cell. Valleys with a barrier of under 15 meV between them count as one.", "The undoped values hang on the overlap, and the coefficient above all on the assumption that electrons and holes have the same relaxation time. At 300, 600 and 900 K the two sets disagree even in its sign, so the bands alone don't settle it.", "The highest power factor is sought among the dopings of 10¹⁷ to 10²¹ per cm³ that give the coefficient the carriers' own sign, and leave the Fermi level within 0.5 eV of the overlap. At 900 K it is still rising at one of those limits.", "The remaining notes are on the crystal's structure and ground state.", "Spin–orbit coupling takes the ground state's density of states at the Fermi level from 0.00 to 0.05 per eV per atom."]}, "run_times": {"this_property": ["r²SCAN single point, 2 runs (4 atoms): 5 s (108 k-points) and 8 s (392 k-points) on 4 vCPUs (AMD EPYC).", "r²SCAN single point with band energies, 2 runs (4 atoms, 256 k-points): 9 s (bands at 20 k-points) and 14 s (bands at 150 k-points) on 4 vCPUs (AMD EPYC).", "r²SCAN+SOC single point with band energies, 2 runs (4 atoms, 196 k-points): 15 s (bands at 29 k-points) and 20 s (bands at 48 k-points) on 4 vCPUs (AMD EPYC).", "r²SCAN+SOC single point with band energies, 2 runs (4 atoms, 196 k-points): 15 s (bands at 170 k-points) and 16 s (bands at 247 k-points) on 16 vCPUs (AMD EPYC).", "BoltzTraP2, band interpolation and Boltzmann transport (4 atoms, 12 bands, 454 irreducible k-points): 21 s on 4 vCPUs (AMD EPYC).", "BoltzTraP2, band interpolation and search for valleys (4 atoms, 12 bands, 454 irreducible k-points): 18 s on 4 vCPUs (AMD EPYC).", "Together these used 16 vCPU-minutes."]}}